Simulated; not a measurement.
{"formula": "Ag2Au8Al3", "space_group": "Cmmm", "property": "orbital make-up of the electronic states", "method": {"name": "r²SCAN, with Löwdin's projections of the states", "program": "our DFT code", "known_error": "In our tests on 61 crystals, our DFT code and VASP agreed within 0.05 eV on a centre and 1 point on a share nine times in ten, but another choice of orbitals often changes a share by 10 to 60% of itself, and typically moves a centre by 0.1 eV, or by 0.3 for an early metal's d and 0.7 for a metal's p."}, "notes": ["Our DFT code projects the states on free atoms' orbitals, made orthogonal by Löwdin's method, and our own script averages over energy, so counts and shares are approximate.", "A shell's centre is the mean energy of the middle 80% of its filled states, over all its element's atoms, and its marks are the means around their 10% and 90% points. Its count includes its share of the bonds, so a formally empty shell has one too.", "Energies are from the Fermi level, and states are counted down to −12 eV, or −17 for Al 3p. A shell may have gaps between its marks, so its centre is a mean and needn't be a level. Weight in a distant band can pull a mark far out, and the centre too.", "Densities of states are of both spins, and are converged to about 5%, except beside narrow peaks and in dips. Those at the Fermi level are averaged over about 0.1 eV, so beside a steep edge they take in its tail.", "These states are calculated without spin–orbit coupling, which would split Au 5d."], "caution": "Some of these results are doubtful; see the notes after them.", "structure": {"cell": {"a": 7.785, "b": 14.813, "c": 4.206}, "sites": [["Ag", "4i", 0, 0.2426, 0], ["Au", "4j", 0, 0.1108, 0.5], ["Au", "4j", 0, 0.3692, 0.5], ["Au", "8p", 0.2359, 0.3905, 0], ["Al", "2a", 0, 0, 0], ["Al", "4h", 0.281, 0, 0.5]], "relaxed_in": "r²SCAN", "starting_structure": "a calculated one from the Alexandria database"}, "values": {"filled_shells": {"Ag 4d": {"electrons_per_atom": 9.9, "centre_eV": -4.46, "lower_mark_eV": -6.1, "upper_mark_eV": -3.2}, "Au 5d": {"electrons_per_atom": 9.7, "centre_eV": -5.08, "lower_mark_eV": -6.7, "upper_mark_eV": -3.3}, "Al 3p": {"electrons_per_atom": 2.4, "centre_eV": -4.87, "lower_mark_eV": -8.5, "upper_mark_eV": -0.7}}, "states_at_the_fermi_level_per_eV_per_atom": 0.3, "mean_states_per_eV_per_atom_in_ranges_from_the_fermi_level": {"−1.5 to 0 eV": 0.29, "−0.3 to 0 eV": 0.28, "0 to 0.3 eV": 0.3, "0 to 1.5 eV": 0.29}, "shares_at_the_fermi_level_percent": {"Al 3p": 25, "Au 5d": 19, "Ag 4d": 2, "the rest": 54}, "states_at_the_fermi_level_per_eV_per_atom_of_its_element": {"Ag 4d": 0.041, "Au 5d": 0.093, "Al 3p": 0.33}}, "ground_state": {"method": "r²SCAN", "program": "our DFT code", "energy_above_hull_meV_per_atom": 87, "magnetic_order": "none"}, "notes_on_the_results": {"notes": ["Within 1.5 eV of the Fermi level the density of states, per eV and atom and averaged over about 0.1 eV, is highest (0.34) at −0.75 eV. Within 1.5 eV of the Fermi level it is lowest (0.25) at −0.50 eV.", "The rest of the states lies in shells that aren't named, such as most elements' outer s, or in no orbital, as between the atoms. At the Fermi level it is so large that the named shells are a poor description. Most metals' empty p shells aren't projected on, so their neighbours' counts and shares take in part of that weight."]}, "run_times": {"this_property": ["Our DFT code, r²SCAN single point with density of states (13 atoms, 225 k-points, 1,600-point k-mesh for the density of states): 76 s on 16 vCPUs (Intel Xeon)."]}}